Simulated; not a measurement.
{"material": "amorphous As₁₆Ge₁₁Te₇₃", "nominal_atomic_percent": {"As": 16.0, "Ge": 11.0, "Te": 73.0}, "how_its_cells_were_made": "A learned potential (a NEP) cooled 6 melts of about 100 atoms (starting temperature 1200 K) at 0.7 K/ps, under 0.3 GPa, and another, PET-MAD, annealed them. VASP, in r²SCAN+rVV10 without spin, then relaxed each glass's atoms and volume at 0 K. The melts were cooled under a load, which was chosen to bring six trial glasses near their measured densities. So fast a quench leaves more disorder than a real glass has, and the composition may really crystallise or unmix.", "cell": "Number 4 of 6. One cell's values scatter about the glass's.", "atoms_in_the_cell": {"As": 16, "Ge": 11, "Te": 73}, "structure": {"method": "A learned potential's quench, last relaxed in r²SCAN+rVV10 by our DFT code.", "cubic_cell_side_angstrom": 15.097, "positions_angstrom": {"As": [[4.87, 7.07, 0.6], [2.11, 10.34, 0.26], [13.09, 5.33, 1.38], [8.27, 3.47, 14.82], [3.59, 4.42, 8.73], [14.24, 4.82, 7.55], [10.2, 7.81, 6.02], [14.82, 13.43, 10.73], [1.54, 14.23, 0.96], [5.19, 1.21, 6.85], [14.47, 12.47, 7.08], [1.62, 2.97, 15.07], [12.26, 13.6, 7.1], [13.9, 11.56, 9.34], [6.36, 14.89, 10.26], [2.33, 7.62, 3.63]], "Ge": [[5.67, 3.47, 7.79], [8.85, 10.59, 3.79], [9.42, 14.47, 12.47], [5.31, 2.89, 11.68], [13.48, 0.25, 3.2], [9.24, 6.78, 8.06], [12.72, 5.47, 3.86], [1.72, 12.54, 14.17], [1.39, 4.37, 11.54], [12.7, 14.68, 10.57], [4.85, 10.65, 12.43]], "Te": [[14.85, 9.13, 12.64], [1.24, 14.21, 7.71], [7.63, 0.97, 5.82], [13.84, 7.72, 4.57], [10.03, 4.26, 7.86], [6.77, 5.04, 6.05], [7.15, 3.85, 2.08], [14.16, 7.76, 1.26], [7.9, 8.46, 4.9], [7.42, 7.49, 15.05], [8.94, 10.7, 1.19], [4.19, 8.55, 10.99], [6.73, 12.84, 1.63], [0.84, 0.99, 3.73], [7.69, 12.08, 7.72], [1.61, 6.5, 1.36], [2.46, 11.53, 2.63], [5.24, 12.91, 8.98], [14.97, 4.52, 13.7], [13.4, 3.51, 5.41], [12.48, 1.36, 12.45], [4.63, 4.48, 1.23], [14.93, 11.42, 3.42], [7.19, 3.45, 9.95], [12.25, 2.01, 1.62], [7.35, 8.11, 10.98], [6.88, 13.78, 12.69], [13.24, 7.25, 7.25], [4.26, 2.39, 4.68], [3.81, 0.45, 0.63], [13.55, 6.91, 11.39], [3.12, 6.62, 7.38], [14.32, 12.67, 13.19], [0.75, 2.17, 10.23], [1.49, 9.67, 6.72], [10.09, 2.65, 3.26], [2.26, 8.05, 13.0], [11.29, 11.05, 4.56], [2.28, 5.36, 5.04], [8.85, 14.61, 7.79], [10.59, 6.15, 0.87], [9.87, 1.86, 11.75], [7.4, 11.01, 11.88], [6.63, 7.01, 8.16], [10.66, 12.98, 10.7], [0.73, 6.34, 9.93], [3.83, 11.05, 6.29], [8.54, 14.97, 1.19], [0.82, 3.53, 2.54], [5.07, 0.13, 3.04], [11.57, 9.6, 13.5], [13.52, 13.13, 1.76], [1.97, 2.66, 7.69], [0.13, 0.88, 14.62], [12.32, 4.22, 9.38], [2.86, 13.55, 5.57], [11.58, 14.97, 4.95], [10.47, 13.8, 14.76], [10.79, 10.15, 7.14], [10.1, 5.4, 3.97], [12.6, 0.81, 8.27], [7.33, 5.41, 13.27], [4.71, 10.29, 15.03], [3.3, 12.71, 12.07], [6.53, 1.81, 13.75], [4.87, 8.08, 3.04], [4.0, 0.86, 10.71], [3.77, 4.78, 12.55], [0.99, 10.06, 9.43], [10.05, 8.25, 10.07], [11.72, 9.79, 1.12], [10.71, 6.91, 13.3], [7.05, 12.4, 4.42]]}}, "density": {"method": "The volume that VASP's r²SCAN+rVV10 gave after the learned potential's quench.", "known_error": "It was about 4% under the measured density in 32 chalcogenide glasses and films.", "g_per_cm3": 5.46}, "thermal_conductivity": {"method": "Calculated by the harmonic theory of Allen and Feldman, in r²SCAN+rVV10 without spin, by our plane-wave PAW DFT code. That relaxed the cell's atoms again at its volume, to 0.003 eV/Å, and found its force constants by perturbation theory, at 300 eV and Γ. They were interpolated to 4×4×4 wavevectors, with the long-ranged forces of the Born charges. A mode's diffusivity sums its couplings to the others by the heat flux, and we gave that sum's delta function a Gaussian's standard deviation of 0.28 meV, which is four spacings of the lower half of the modes. The modes have Bose–Einstein statistics, and the structure is frozen at every temperature. Anharmonicity, the long free paths of sound waves, any electrons' heat and a film's interfaces are left out.", "known_error": "It usually reads low, and it failed its check on changes. For about 35 chalcogenide glasses and films at room temperature, it gave a median of about 0.75 of the measured value, and 0.6 to 1.15 for eight in ten. Most bulk selenides read about 0.7, as did Ge₂Sb₂Te₅, the best-measured film, while one laboratory's films and two Te-rich glasses mostly read high. It followed the changes among bulk Ge–Ga–Se glasses, but among like tellurides it did worse than assuming none. Other temperatures are unchecked, and many such glasses soften or crystallise below 600 K.", "at_300_k_w_per_m_k": 0.125, "along_x_y_and_z_at_300_k_w_per_m_k": [0.126, 0.125, 0.124], "by_temperature_w_per_m_k": {"100 K": 0.119, "150 K": 0.123, "200 K": 0.124, "250 K": 0.125, "300 K": 0.125, "400 K": 0.126, "500 K": 0.126, "600 K": 0.126}}, "dielectric_response": {"method": "Perturbation theory in r²SCAN+rVV10 by our DFT code, on one shifted k-point, with the ions' part from the harmonic modes at Γ. One soft mode can dominate that part in a cell.", "known_error": "These weren't checked against measurements, and defect levels in a quenched cell's gap can inflate them. In 99 chalcogenide cells the electronic constant was a median 6% above that of a method in VASP, and the static one 9%. In this cell, the program warned that the k-points may be too few for this response.", "electronic_dielectric_constant": 17.0, "static_dielectric_constant": 26.0, "mean_born_charges_e": {"As": 0.83, "Ge": 2.11, "Te": -0.5}}, "run_times": ["r²SCAN+rVV10 relaxation, perturbation theory with a field and Allen–Feldman sums in our DFT code (100 atoms): 3,368 s on 16 vCPUs (AMD EPYC)."]}